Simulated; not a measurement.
{"formula": "MgRh6Al5", "space_group": "Immm", "property": "surface energy and work function", "of": {"face": "(1 0 0)", "termination": "MgRh6Al5, with MgRh6Al5 at 2.11 Å beneath it as cut"}, "method": {"name": "r²SCAN on a slab", "program": "dft", "known_error": "In our r²SCAN tests, work functions were 0.2 eV too low on average and up to 0.7 (37 faces of 16 crystals), and five elements' mean surface energies within 21% of measurement; compounds' are untested."}, "notes": ["The surface stress is rough: in our test on one face of a metal, it went from 0.8 to 1.9 N/m with the mesh and the thickness.", "The cut breaks 26.4 Rh–Al (2.57 to 2.60 Å), 15.8 Rh–Rh (2.94 to 3.01 Å), 10.5 Al–Al (2.99 to 3.00 Å), 5.3 Mg–Al (2.97 Å) and 5.3 Mg–Rh (2.62 Å) bonds per nm², for the two new faces together.", "The slab is bare and stoichiometric. A learned potential (PET-OMat) chose its cut and starting positions, from which r²SCAN relaxed it. A reconstruction may have been missed, and no other thickness was tried."], "structure": {"cell": {"a": 4.228, "b": 5.984, "c": 12.679}, "sites": [["Mg", "2a", 0, 0, 0], ["Rh", "4h", 0, 0.2428, 0.5], ["Rh", "8l", 0, 0.2536, 0.1694], ["Al", "2d", 0.5, 0, 0.5], ["Al", "4i", 0, 0, 0.3329], ["Al", "4j", 0.5, 0, 0.1647]], "relaxed_in": "r²SCAN", "starting_structure": "a calculated one from the Alexandria database", "slab": {"atoms": 60, "thickness_A": 10.6, "surface_cell": {"a": 5.98, "b": 12.68, "gamma": 90.0}}}, "values": {"surface_energy_J_per_m2": 2.15, "work_function_eV": 4.65, "tensile_surface_stress_averaged_over_directions_N_per_m": 2.7, "outer_atoms_move_out_from_slab_middle_A": {"Mg": 0.27, "Rh": -0.08, "Al": 0.0}}, "ground_state": {"method": "r²SCAN", "program": "dft", "energy_above_hull_meV_per_atom": 0, "magnetic_order": "none"}, "run_times": {"this_property": ["The learned potential PET-OMat, first guess at the structure, which DFT may not use (12 atoms): 7 s on 4 vCPUs (AMD EPYC).", "The learned potential PET-OMat, screening and relaxations of candidate slabs, 3 runs (at most 112 atoms): from 52 s (1 face) to 5.1 min (15 faces) on 16 vCPUs (AMD EPYC), summing to 6.9 min.", "r²SCAN relaxation in a fixed cell, 4 runs (cell with vacuum): from 40 s (60 atoms, 21 k-points, 4 steps) to 69 s (48 atoms, 25 k-points, 5 steps) on 16 vCPUs (Intel Xeon), summing to 3.3 min.", "r²SCAN single point, 8 runs: from 35 s (60 atoms, 50 k-points, cell with vacuum) to 1.8 min (12 atoms, 1,248 k-points) on 16 vCPUs (Intel Xeon), summing to 10 min.", "Together these used 5.4 vCPU-hours.", "These runs were for 4 cuts of its faces together."]}}